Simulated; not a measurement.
{"material": "amorphous Al₂O₃", "defect": "interstitial Ti", "method": "These results are calculated by density functional theory, in the hybrid HSE06 unless a key names another functional. The film is modelled by 6 periodic cells, with no surface, which were chosen from 8 for a low energy and a wide gap. First the learned potential PET-MAD-S 1.6 quenched them from the melt at about 60 K/ps, with springs to keep hot anions from pairing. r²SCAN then aged each by keeping whichever of over 100 local disturbances lowered it, and r²SCAN+rVV10 relaxed it to zero stress. Plain r²SCAN then relaxed its atoms once more. Each site is a random hollow of a cell. The film only relaxes about the defect, and isn't melted or annealed with it, so an impurity that was there during growth may be bonded otherwise. The search can move the defect by a bond or more, and to another place at each charge. Our plane-wave PAW DFT code relaxed each charge at fixed volume and spin, first in r²SCAN (500 eV) from distorted starts and from the neighbouring charges' structures, and then in HSE06 (450 eV) from the best of those, at the k-point (¼, ¼, ¼), with Γ too for the band edges. Spin–orbit coupling and zero-point motion are left out. Charged cells have Kumagai and Oba's correction, and vertical levels that of Gake et al., both in our own code, with the film's dielectric constants from perturbation theory in r²SCAN, at Γ in one to three of its cells.", "known_error": "In our tests, mostly on vacancies, H and main-group guests in oxides and nitrides, a site's thermodynamic level in HSE06 moved by 0.05 eV in VASP at the same structures (root mean square), by 0.2 in a cell four times as large, and by 0.2 with 60% more starts, which moved a mean of six sites by 0.1. Most hardly moved, and a few by 1 eV or more. Those starts moved HSE06's vertical levels by 0.4 eV, and formation energies in both HSE06 and r²SCAN by 0.2, apart from two sites in Si₃N₄. Where we compared them, HSE06's gaps of such cells lay from about 1.5 eV under measured ones (SiO₂ and AlN) to about 1 over (Nb₂O₅), so whether a level near an edge is in a real film's gap isn't settled.", "check_against_measurements": "In HSE06, eleven vertical levels in amorphous oxides were 0.9 eV from measured absorption, photoemission and detrapping energies (root mean square), which misses our bar of 0.6, though an absorption also has the attraction that these leave out. The error in a change was 1.2 eV, against 2.1 for predicting none. HSE06's thermodynamic levels in two silicate glasses failed against redox potentials in melts: under 80% of pairs were in order, and changes were worse than predicting none. A melt compensates each charge and these cells don't, and the errors follow the defect's charge, by about 1 eV for each unit.", "definitions": "A level is the Fermi level at which two relaxed charges are equal in energy, whatever barrier lies between them. A vertical level keeps the atoms of its first charge, and has no attraction between electron and hole. Each method's edges are its own highest filled and lowest empty levels of the same cell with nothing added. They can be tail states, and they and the film's own traps can lie on the miscoordinated atoms that a fast quench leaves. U is the level at which a charge gains an electron less that at which it loses one. It is given only at sites where every carrier is on or beside the defect, and the spin on the Ti changes in both steps with no bond between anions made or broken, so its mean needn't be the difference of the mean levels. A carrier counts as spread if under about half of it lies in a sphere of 15 atoms' volume. So small a cell can't hold a shallow, hydrogen-like state. A state with no unpaired electron is spin-restricted. Each method has its own state of each charge, which is the lowest that it found, except that one with a spread carrier has to be 0.7 eV lower to count, and one with a carrier trapped elsewhere 0.5 eV. Charges that weren't tried can be lower, as the film itself can trap further carriers. A bond is any contact within 0.45 Å of the covalent radii's sum that no third atom bridges at over 80°. Formation energies have the Fermi level at the method's own valence edge, and exchange atoms with ω-Ti. They leave out what the glass itself gained, where undoing the defect shows a gain. If the Ti held all the change, its formal valence would be the charge. An atom's spin or share is that in its Voronoi cell.", "charges_tried": ["+3", "+2", "+1", "0"], "charges_left_out_as_too_large_for_the_cell": ["+4"], "site": "3 of 6", "place_angstrom": [8.7, 7.21, 7.84], "the_host_cells_atoms_by_number_of_bonds_in_r2scan": {"Al": {"4": 24, "5": 19, "6": 1}, "O": {"2": 4, "3": 59, "4": 3}}, "structure_before_relaxing_made_from_the_r2scan_host": {"lattice_angstrom": [[10.36, -0.039, 0.271], [-0.034, 10.699, -0.003], [0.277, 0.0, 10.578]], "positions_angstrom": {"Al1": [6.64, 3.49, 2.89], "Al2": [4.87, 0.6, 7.61], "Al3": [2.27, 4.06, 1.76], "Al4": [3.29, 3.56, 9.6], "Al5": [0.26, 8.84, 6.88], "Al6": [3.86, 2.22, 3.16], "Al7": [3.17, 7.87, 3.93], "Al8": [5.97, -0.2, 2.23], "Al9": [10.06, 8.43, 10.14], "Al10": [8.07, 2.17, 9.55], "Al11": [4.71, -0.04, 4.65], "Al12": [8.14, 10.13, 8.16], "Al13": [0.46, 6.26, 5.13], "Al14": [3.46, 5.35, 4.43], "Al15": [5.37, 5.02, 0.51], "Al16": [1.55, 4.8, 7.58], "Al17": [7.13, 4.72, 5.48], "Al18": [10.1, 0.79, 10.67], "Al19": [1.89, 7.46, 0.78], "Al20": [8.29, 7.27, 4.02], "Al21": [7.85, 9.95, 4.78], "Al22": [5.95, 6.98, 3.01], "Al23": [2.87, 0.37, 9.79], "Al24": [0.23, 5.87, 2.11], "Al25": [1.54, 1.74, 7.71], "Al26": [4.91, 2.13, 0.48], "Al27": [2.73, 7.64, 8.69], "Al28": [7.89, 6.03, 0.9], "Al29": [6.01, 8.45, 6.64], "Al30": [8.56, 1.35, 2.71], "Al31": [9.77, 3.57, 4.16], "Al32": [2.48, 9.98, 6.29], "Al33": [5.62, 10.11, 9.77], "Al34": [0.95, 1.42, 2.79], "Al35": [4.57, 7.96, 0.97], "Al36": [2.71, 10.08, 2.18], "Al37": [9.54, 3.67, 7.27], "Al38": [4.51, 5.61, 7.4], "Al39": [10.14, 9.27, 2.44], "Al40": [4.81, 3.06, 5.75], "Al41": [7.15, 7.49, 9.43], "Al42": [9.93, 0.85, 5.75], "Al43": [10.46, 4.06, 10.46], "Al44": [6.22, 3.58, 8.28], "O45": [9.73, 6.1, 3.99], "O46": [8.01, 3.18, 8.09], "O47": [0.76, 10.31, 5.93], "O48": [9.71, 9.16, 8.56], "O49": [5.12, 10.07, 6.33], "O50": [7.03, 6.0, 4.34], "O51": [5.39, 2.39, 2.24], "O52": [5.5, 8.72, 2.36], "O53": [8.98, 8.91, 3.73], "O54": [2.1, 6.56, 4.51], "O55": [1.24, 0.91, 9.28], "O56": [1.8, 3.81, 10.6], "O57": [6.08, 3.57, 4.6], "O58": [1.96, 5.85, 1.54], "O59": [8.75, 4.0, 5.64], "O60": [3.99, 3.88, 0.65], "O61": [2.33, 10.07, 0.54], "O62": [8.89, 0.64, 4.27], "O63": [9.52, 5.29, 1.0], "O64": [4.83, 7.33, 7.3], "O65": [8.72, 0.54, 9.47], "O66": [9.81, 9.76, 0.74], "O67": [3.24, 9.4, 4.8], "O68": [7.5, 0.5, 1.72], "O69": [6.82, 5.84, 10.0], "O70": [4.52, 6.76, 4.11], "O71": [0.61, 4.18, 2.72], "O72": [6.48, 0.24, 8.48], "O73": [6.27, 4.9, 6.99], "O74": [6.35, -0.06, 4.04], "O75": [3.4, 4.04, 3.31], "O76": [10.36, 2.04, 7.15], "O77": [5.26, 6.37, 12.15], "O78": [8.5, 10.51, 6.46], "O79": [2.94, 0.8, 7.09], "O80": [3.82, 1.87, 9.85], "O81": [7.62, 7.09, 2.31], "O82": [2.41, 2.12, 2.14], "O83": [4.13, 1.72, 4.85], "O84": [1.13, 10.33, 2.92], "O85": [2.72, 6.01, 7.96], "O86": [10.08, 7.45, 6.29], "O87": [6.79, 4.61, 1.56], "O88": [3.88, 4.59, 5.97], "O89": [6.04, 8.53, 10.32], "O90": [5.19, 0.34, 0.63], "O91": [4.09, 0.24, 2.92], "O92": [7.08, 8.35, 5.21], "O93": [0.41, 2.14, 4.32], "O94": [2.04, 8.68, 7.39], "O95": [2.98, 8.29, 2.2], "O96": [10.09, 1.34, 1.84], "O97": [8.33, 3.04, 3.17], "O98": [6.45, 2.78, 9.97], "O99": [4.09, 10.17, 8.88], "O100": [7.21, 8.49, 7.98], "O101": [10.36, 4.52, 8.72], "O102": [8.67, 7.4, 10.3], "O103": [3.35, 7.56, -0.3], "O104": [0.7, 4.76, 6.04], "O105": [5.34, 2.32, 7.24], "O106": [2.33, 3.29, 8.04], "O107": [1.25, 7.65, 9.76], "O108": [4.68, 4.48, 8.83], "O109": [9.48, 2.62, 10.47], "O110": [10.73, 7.66, 2.03], "Ti111": [8.7, 7.21, 7.84]}}, "gap_in_hse06_ev": 5.53, "gap_in_r2scan_ev": 4.41, "levels": [{"charges": "+3/+2", "above_valence_edge_in_hse06_ev": 3.28, "below_conduction_edge_in_hse06_ev": 2.24, "above_valence_edge_in_r2scan_ev": 2.36}, {"charges": "+2/+1", "above_valence_edge_in_hse06_ev": 4.21, "below_conduction_edge_in_hse06_ev": 1.32, "above_valence_edge_in_r2scan_ev": 3.11}, {"charges": "+1/0", "above_valence_edge_in_hse06_ev": 4.54, "below_conduction_edge_in_hse06_ev": 0.99, "above_valence_edge_in_r2scan_ev": 3.69}], "vertical_levels": [{"from_charge": "+3", "to_charge": "+2", "above_valence_edge_in_hse06_ev": 4.82, "below_conduction_edge_in_hse06_ev": 0.7}, {"from_charge": "+2", "to_charge": "+3", "above_valence_edge_in_hse06_ev": 1.64, "below_conduction_edge_in_hse06_ev": 3.89}, {"from_charge": "+1", "to_charge": "+2", "above_valence_edge_in_hse06_ev": 2.31, "below_conduction_edge_in_hse06_ev": 3.21}], "u_by_charge_in_hse06_ev": {"+2": 0.93, "+1": 0.33}, "states_in_hse06": [{"charge": "+3", "unpaired_electrons": 1, "carriers": "on or beside the defect", "lowest_of_the_charges_tried_at_fermi_levels": "below 3.28 eV", "formation_energy_in_r2scan_ev": -6.26, "correction_included_in_hse06_ev": 2.49, "bonds_of_the_added_Ti": "O at 1.89, O at 1.97, O at 2.07, O at 2.13, O at 2.17 Å", "atoms_with_most_spin": [{"atom": "Ti111", "spin": 0.92}], "unpaired_electrons_tried_in_either_method": [1], "starts": {"HSE06": 1, "r²SCAN": 12}, "largest_force_ev_per_angstrom": 0.019, "relaxed_positions_of_atoms_that_moved_over_0.15_angstrom": {"Al5": [0.14, 9.09, 6.88], "Al9": [11.07, 9.56, 10.11], "Al12": [8.2, 9.99, 8.33], "Al13": [0.47, 6.28, 5.42], "Al16": [1.5, 4.78, 7.82], "Al18": [9.29, 0.81, 11.29], "Al21": [7.8, 9.92, 4.93], "Al23": [3.01, 0.3, 9.69], "Al24": [0.33, 5.99, 2.4], "Al27": [3.13, 7.7, 8.49], "Al28": [8.03, 6.02, 1.17], "Al30": [8.3, 1.33, 3.15], "Al37": [9.49, 3.61, 7.09], "Al41": [6.89, 7.21, 9.35], "Al43": [10.47, 4.06, 10.74], "Al44": [6.19, 3.77, 8.33], "O45": [9.77, 6.38, 4.27], "O46": [8.09, 3.4, 8.13], "O47": [0.91, 10.42, 5.96], "O48": [9.83, 9.11, 8.81], "O53": [8.97, 9.06, 3.84], "O55": [1.36, 0.44, 9.03], "O56": [1.79, 3.72, 10.79], "O61": [2.13, 10.02, 0.41], "O62": [8.55, 0.84, 4.79], "O63": [9.61, 5.31, 1.32], "O64": [4.73, 7.36, 7.46], "O65": [8.62, 0.57, 9.6], "O66": [9.76, 9.9, 0.9], "O69": [6.28, 5.6, 9.54], "O71": [0.63, 4.29, 2.99], "O72": [6.58, 0.08, 8.36], "O78": [8.88, 10.07, 6.65], "O79": [3.09, 0.86, 7.08], "O81": [7.68, 7.24, 2.36], "O86": [10.28, 7.31, 6.97], "O94": [2.11, 8.78, 7.48], "O96": [9.83, 1.36, 2.24], "O99": [4.22, 10.11, 8.83], "O100": [7.26, 8.33, 8.02], "O101": [10.48, 5.0, 9.19], "O102": [8.45, 6.84, 10.14], "O104": [0.54, 4.74, 6.34], "O105": [5.52, 2.31, 7.18], "O106": [2.05, 3.19, 8.26], "O107": [1.17, 7.82, 9.83], "O108": [4.43, 4.23, 8.61], "O109": [9.4, 2.65, 10.64], "O110": [10.8, 7.71, 2.17], "Ti111": [10.02, 7.01, 9.1]}}, {"charge": "+2", "unpaired_electrons": 2, "carriers": "on or beside the defect", "lowest_of_the_charges_tried_at_fermi_levels": "above 3.28 eV and below 4.21 eV", "formation_energy_in_r2scan_ev": -3.91, "correction_included_in_hse06_ev": 1.27, "bonds_of_the_added_Ti": "O at 2.04, O at 2.15, O at 2.26, O at 2.26, O at 2.28 Å", "atoms_with_most_spin": [{"atom": "Ti111", "spin": 1.75}], "other_minima": [{"uncorrected_energy_over_this_in_hse06_ev": 0.28, "unpaired_electrons": 2}], "unpaired_electrons_tried_in_either_method": [0, 2], "starts": {"HSE06": 3, "r²SCAN": 15}, "largest_force_ev_per_angstrom": 0.025, "relaxed_positions_of_atoms_that_moved_over_0.15_angstrom": {"Al1": [6.6, 3.64, 2.85], "Al4": [3.21, 3.43, 9.64], "Al5": [0.1, 9.07, 6.81], "Al9": [10.98, 9.5, 10.01], "Al12": [8.16, 9.95, 8.28], "Al13": [0.5, 6.27, 5.29], "Al16": [1.57, 4.66, 7.64], "Al18": [9.28, 0.78, 11.26], "Al23": [2.99, 0.28, 9.73], "Al24": [0.33, 5.94, 2.25], "Al25": [1.53, 1.53, 7.64], "Al27": [2.98, 7.67, 8.54], "Al28": [8.04, 6.01, 1.08], "Al30": [8.38, 1.42, 3.12], "Al41": [6.91, 7.23, 9.35], "Al43": [10.42, 3.96, 10.6], "O45": [9.79, 6.28, 4.14], "O47": [0.88, 10.47, 5.98], "O48": [9.78, 9.1, 8.72], "O55": [1.36, 0.39, 9.02], "O61": [2.19, 10.02, 0.47], "O62": [8.57, 0.81, 4.72], "O63": [9.64, 5.28, 1.14], "O64": [4.65, 7.35, 7.4], "O65": [8.56, 0.48, 9.62], "O66": [9.77, 9.88, 0.87], "O68": [7.58, 0.57, 1.82], "O69": [6.17, 5.67, 9.53], "O71": [0.65, 4.27, 2.9], "O72": [6.56, 0.12, 8.34], "O78": [8.82, 10.09, 6.6], "O86": [10.22, 7.34, 6.72], "O87": [6.84, 4.67, 1.42], "O96": [9.87, 1.39, 2.17], "O97": [8.25, 3.16, 3.26], "O100": [7.19, 8.33, 7.98], "O101": [10.34, 4.6, 8.85], "O102": [8.43, 6.81, 10.1], "O105": [5.47, 2.28, 7.17], "O106": [2.13, 3.1, 8.16], "O107": [1.33, 7.88, 9.73], "O108": [4.42, 4.2, 8.6], "O109": [9.34, 2.57, 10.59], "Ti111": [10.1, 6.87, 8.92]}}, {"charge": "+1", "unpaired_electrons": 3, "carriers": "on or beside the defect", "lowest_of_the_charges_tried_at_fermi_levels": "above 4.21 eV and below 4.54 eV", "formation_energy_in_r2scan_ev": -0.8, "correction_included_in_hse06_ev": 0.5, "bonds_of_the_added_Ti": "O at 2.06, O at 2.22, O at 2.27 Å", "atoms_with_most_spin": [{"atom": "Ti111", "spin": 2.23}, {"atom": "Al37", "spin": 0.13, "from_the_added_atom_angstrom": 2.9, "bonds": "O at 1.81, O at 1.83, O at 1.85, O at 2.02, O at 2.05 Å"}], "other_minima": [{"uncorrected_energy_over_this_in_hse06_ev": 0.07, "unpaired_electrons": 3, "carriers": "some trapped elsewhere in the film"}, {"uncorrected_energy_over_this_in_hse06_ev": 0.28, "unpaired_electrons": 1}], "unpaired_electrons_tried_in_either_method": [1, 3], "starts": {"HSE06": 3, "r²SCAN": 18}, "largest_force_ev_per_angstrom": 0.009, "relaxed_positions_of_atoms_that_moved_over_0.15_angstrom": {"Al5": [0.36, 8.95, 6.92], "O45": [9.75, 6.27, 4.02], "O86": [10.19, 7.41, 6.51], "O101": [10.35, 4.68, 8.78], "O102": [8.71, 7.28, 10.14], "Ti111": [9.24, 6.47, 8.08]}}, {"charge": "0", "unpaired_electrons": 2, "carriers": "on or beside the defect", "lowest_of_the_charges_tried_at_fermi_levels": "above 4.54 eV", "formation_energy_in_r2scan_ev": 2.9, "bonds_of_the_added_Ti": "O at 2.04, O at 2.24, O at 2.37, Al at 2.77 Å", "atoms_with_most_spin": [{"atom": "Ti111", "spin": 1.75}], "other_minima": [{"uncorrected_energy_over_this_in_hse06_ev": 0.34, "unpaired_electrons": 4, "carriers": "some trapped elsewhere in the film"}, {"uncorrected_energy_over_this_in_hse06_ev": 0.53, "unpaired_electrons": 0}], "unpaired_electrons_tried_in_either_method": [0, 2, 4], "starts": {"HSE06": 3, "r²SCAN": 14}, "largest_force_ev_per_angstrom": 0.024, "relaxed_positions_of_atoms_that_moved_over_0.15_angstrom": {"Al17": [7.34, 4.89, 5.61], "Al31": [9.75, 3.38, 4.04], "Al37": [9.42, 3.77, 7.11], "Al40": [4.99, 3.19, 5.79], "O45": [9.75, 6.26, 4.0], "O59": [8.76, 3.7, 5.44], "O73": [6.07, 4.66, 6.88], "O83": [4.25, 1.79, 4.87], "O86": [10.21, 7.4, 6.53], "O97": [8.34, 2.96, 2.97], "O101": [10.35, 4.73, 8.77], "O102": [8.69, 7.27, 10.1], "Ti111": [9.13, 6.4, 7.94]}}]}